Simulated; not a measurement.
{"material": "amorphous SiO₂/largely crystalline HfO₂ with an oxide layer of 75% Li and 25% Sc", "family": "dipole layers between amorphous silica and largely crystalline hafnia", "design": {"dopant": "Li", "codopant": "Sc", "share": 25}, "added_cations_1e14_per_cm2": {"Li": 5.44, "Sc": 1.81}, "method": "Learned potentials made this structure. NEP89 quenched the two films, and PET-MAD relaxed them, and then, with every mass set to 25 u, melted the middle of the stack at 5000 K, held it at 3200 K for 4.5 ps, cooled it to 1400 K in 9 ps and then to 100 K, and relaxed it. r²SCAN at 500 eV (PAW, Γ point, dipole correction) then relaxed it for up to 12 steps, towards 0.12 eV/Å. Atoms tagged 0 stayed where the potentials put them, and those tagged 2 moved as one body. The undoped stacks' and crystalline oxides' values were calculated beforehand in the DFT code, with the same PAW files. A threshold shift is the vacuum step of a blank, which is the same stack with a layer of HfO₂, less this stack's.", "check_against_measurements": "This method missed its check: for six elements, differences between mean shifts were 0.32 V off, where 0.25 was allowed and predicting no change gives 0.44. That supports a large change's direction, and not its size. The other quantities are unchecked. No measured shift was compared for Li. Measured with Sc alone, in other stacks: −0.05 V for a whole film of its oxide, with fixed charge taken out (Adachi et al., ECS Transactions 11(4), 157, 2007).", "limits": "There is no silicon channel, gate metal or fixed charge, and the layer was put at the interface by hand. The potentials have no explicit long-range electrostatics. PET-MAD's energies favour large dipoles more than r²SCAN's do, so it probably exaggerates differences between layers. The slab's free faces can set its gap. The melt's height is fixed by an assumed volume for each oxide, which the added thickness mostly repeats.", "note": "This is one small glass. Its step scatters from glass to glass by 0.6 to 1.2 V, depending on the layer, so only the mean of many is a prediction. A state's shares are as the DFT code divides it among the atoms, and another division would give other shares.", "zero_of_the_shifts": "The blank only adds HfO₂ to HfO₂, which should shift nothing, yet its vacuum step lies 0.26 ± 0.05 V from that of the stack with no layer, for an unknown cause. So the zero of these shifts is unsure by about that much, and those from the blank were mostly more negative than the measured ones.", "threshold_shift_of_all_cells_V": {"mean": -0.676, "standard_error": 0.066, "cells": 127, "mean_from_the_stack_with_no_layer": -0.414}, "r2SCAN": {"vacuum_step_hafnia_less_silica_eV": -0.585, "slab_gap_eV": 4.035, "highest_filled_state_shares": {"O": 0.93, "Si": 0.0, "Hf": 0.06, "Li": 0.0, "Sc": 0.0}, "lowest_empty_state_shares": {"O": 0.42, "Si": 0.04, "Hf": 0.25, "Li": 0.05, "Sc": 0.24}, "threshold_shift_V": -1.415, "largest_force_left_eV_per_angstrom": 0.094, "dopants": {"Li": {"effective_coordination_number": 2.79, "oxygen_bond_angstrom": 1.935, "share_of_its_oxygens_on_Si": 0.47, "share_of_its_oxygens_on_Hf": 0.74}, "Sc": {"effective_coordination_number": 4.67, "oxygen_bond_angstrom": 2.063, "share_of_its_oxygens_on_Si": 0.6, "share_of_its_oxygens_on_Hf": 0.5}}, "Si_O_Si_bridges": 41, "oxygens_on_one_Si": 14, "O_O_bonds": 0}, "HSE06_on_that_structure": {"vacuum_step_hafnia_less_silica_eV": -0.652, "slab_gap_eV": 5.113}, "structure_from_the_learned_potentials": {"cell_angstrom": [10.5, 10.5, 28.0], "elements": "O O O O Si O O Si O O O Si O O Si O O Si O O O O O O O O O O Si O Si O Si O O Si O Si O O O O Si O Si O O Si O O Si Si Si O O Si O O O O O Si Si O Si Si O Si Si Si O O O O O O O O O O O Hf Hf O Hf Hf O O O O O O O O O O O O O Hf O Hf O Hf O O O Hf O O O O Hf O O O O O Hf O Hf O Hf Hf Hf Hf Hf Hf Hf Hf O O O Hf Hf O O Hf O O O Hf O Hf O Li Li Li O Sc O Sc O Li O Li O Li", "tags": "10111101010011110011001101001001100010001001010101010111000000010100100111211111222121211122212122222212121112221111221211211111212212222222111211111111111111", "positions_angstrom": [[1.082, 1.793, 10.142], [8.316, 8.392, 5.583], [4.727, 2.611, 13.115], [0.824, 10.302, 12.466], [9.852, 0.12, 13.011], [7.996, 2.806, 12.602], [6.318, 6.711, 5.405], [3.304, 3.185, 13.709], [1.421, 1.264, 5.659], [6.32, 0.229, 10.514], [6.534, 1.057, 6.084], [5.37, 5.598, 6.096], [4.099, 9.166, 10.427], [4.528, 5.479, 9.859], [8.499, 6.77, 11.276], [10.004, 1.592, 13.718], [9.181, 1.003, 5.725], [1.27, 0.757, 8.956], [6.891, 9.037, 12.449], [7.736, 2.04, 15.113], [0.269, 9.429, 5.86], [5.67, 9.144, 5.892], [8.336, 5.432, 12.312], [2.986, 7.442, 8.965], [2.613, 5.385, 7.7], [6.414, 4.169, 11.044], [7.86, 4.992, 8.261], [8.038, 2.604, 7.442], [5.679, 5.66, 11.008], [3.978, 0.631, 5.86], [2.709, 4.539, 6.316], [9.362, 6.322, 9.988], [2.57, 8.52, 10.085], [3.137, 3.019, 6.613], [5.168, 0.045, 8.157], [8.206, 8.943, 8.484], [1.615, 9.783, 9.678], [0.126, 0.5, 6.242], [1.202, 4.577, 5.723], [2.591, 0.856, 8.029], [3.11, 4.796, 13.869], [9.595, 8.329, 7.905], [6.825, 8.054, 6.166], [4.999, 6.224, 12.344], [2.78, 1.459, 6.528], [3.952, 1.213, 10.488], [8.992, 4.563, 5.921], [7.971, 3.997, 11.558], [10.44, 6.802, 5.931], [2.114, 2.649, 12.76], [10.389, 5.257, 6.404], [0.693, 7.331, 12.455], [3.793, 6.082, 8.54], [9.591, 7.682, 12.081], [9.042, 3.823, 10.312], [7.533, 9.91, 11.261], [3.939, 5.173, 5.428], [8.042, 10.459, 7.918], [7.034, 8.044, 7.795], [0.086, 0.824, 7.855], [4.993, 6.322, 7.497], [9.786, 8.22, 6.29], [7.77, 4.099, 6.911], [8.15, 8.909, 10.089], [9.235, 4.966, 9.13], [4.84, 0.066, 9.794], [6.305, 4.276, 6.253], [5.329, 0.082, 6.534], [8.804, 2.595, 14.06], [7.97, 1.132, 6.806], [10.423, 5.112, 8.038], [1.796, 7.783, 11.302], [4.691, 7.039, 18.981], [10.1, 3.665, 18.753], [5.859, 7.143, 22.541], [9.963, 6.957, 18.799], [4.708, 3.586, 18.92], [1.1, 7.804, 13.935], [4.76, 0.167, 19.004], [4.703, 8.862, 17.01], [8.621, 1.892, 20.779], [1.901, 8.888, 22.167], [4.488, 0.14, 21.068], [7.245, 0.221, 18.377], [9.735, 3.642, 21.068], [6.156, 5.284, 18.441], [5.899, 5.386, 20.585], [5.919, 0.122, 14.667], [7.236, 3.612, 18.597], [1.727, 4.838, 16.515], [8.3, 7.138, 22.593], [3.049, 0.139, 22.592], [3.372, 5.39, 20.78], [4.658, 5.302, 16.93], [0.608, 7.141, 22.539], [6.267, 4.37, 14.614], [5.859, 3.639, 22.543], [0.651, 8.888, 20.582], [3.049, 3.639, 22.595], [1.9, 5.389, 22.167], [8.3, 0.139, 22.592], [7.153, 8.888, 22.169], [6.753, 7.122, 14.527], [1.901, 1.887, 22.168], [2.37, 1.637, 17.488], [0.649, 5.39, 20.581], [10.199, 0.351, 18.737], [7.999, 5.452, 14.865], [7.132, 7.224, 18.619], [3.372, 1.891, 20.779], [8.623, 8.889, 20.778], [8.62, 5.39, 20.777], [8.671, 7.17, 17.295], [6.899, 6.763, 10.75], [9.75, 6.436, 15.682], [5.208, 2.089, 16.852], [8.3, 3.641, 22.595], [5.899, 1.881, 20.585], [3.699, 7.142, 17.22], [0.649, 1.88, 20.583], [3.4, 3.412, 17.266], [7.894, 8.88, 16.577], [7.152, 1.888, 22.169], [6.072, 9.071, 18.469], [5.73, 2.097, 14.901], [0.9, 5.309, 18.401], [0.766, 2.015, 18.594], [1.511, 5.993, 14.738], [4.486, 3.641, 21.072], [6.235, 1.933, 18.584], [3.049, 7.139, 22.593], [5.9, 8.887, 20.585], [2.139, 3.811, 18.83], [9.738, 0.14, 21.066], [7.152, 5.389, 22.17], [3.372, 8.889, 20.778], [0.609, 3.641, 22.537], [4.487, 7.141, 21.068], [5.859, 0.14, 22.541], [0.608, 0.14, 22.539], [1.939, 7.101, 18.061], [7.238, 9.146, 14.588], [9.063, 9.702, 14.092], [9.737, 7.14, 21.066], [3.51, 2.686, 15.237], [5.258, 2.364, 11.362], [5.339, 8.13, 11.902], [8.806, 10.44, 17.536], [0.818, 5.704, 12.725], [4.897, 5.862, 14.342], [3.285, 6.913, 15.216], [2.12, 1.038, 11.616], [7.554, 5.545, 16.803], [3.826, 0.302, 17.366], [9.378, 4.024, 14.481], [0.925, 3.969, 12.117], [8.776, 0.296, 11.75], [0.886, 8.482, 18.821]]}, "structure_after_r2SCAN": {"cell_angstrom": [10.5, 10.5, 28.0], "elements": "O O O O Si O O Si O O O Si O O Si O O Si O O O O O O O O O O Si O Si O Si O O Si O Si O O O O Si O Si O O Si O O Si Si Si O O Si O O O O O Si Si O Si Si O Si Si Si O O O O O O O O O O O Hf Hf O Hf Hf O O O O O O O O O O O O O Hf O Hf O Hf O O O Hf O O O O Hf O O O O O Hf O Hf O Hf Hf Hf Hf Hf Hf Hf Hf O O O Hf Hf O O Hf O O O Hf O Hf O Li Li Li O Sc O Sc O Li O Li O Li", "tags": "10111101010011110011001101001001100010001001010101010111000000010100100111211111222121211122212122222212121112221111221211211111212212222222111211111111111111", "positions_angstrom": [[1.122, 1.827, 10.109], [8.316, 8.392, 5.583], [4.887, 2.932, 12.915], [0.888, 10.437, 12.311], [9.916, 0.262, 12.846], [7.967, 2.913, 12.65], [6.318, 6.711, 5.405], [3.507, 3.478, 13.598], [1.421, 1.264, 5.659], [6.338, 0.27, 10.453], [6.534, 1.057, 6.084], [5.37, 5.598, 6.096], [4.076, 9.244, 10.399], [4.54, 5.516, 9.866], [8.553, 6.868, 11.201], [10.117, 1.756, 13.506], [9.181, 1.003, 5.725], [1.27, 0.757, 8.956], [6.936, 9.147, 12.422], [8.015, 2.218, 15.184], [0.269, 9.429, 5.86], [5.67, 9.144, 5.892], [8.394, 5.534, 12.262], [3.04, 7.483, 8.909], [2.613, 5.385, 7.7], [6.456, 4.275, 11.007], [7.86, 4.992, 8.261], [8.038, 2.604, 7.442], [5.737, 5.774, 10.96], [3.978, 0.631, 5.86], [2.709, 4.539, 6.316], [9.41, 6.346, 9.944], [2.575, 8.56, 10.014], [3.137, 3.019, 6.613], [5.168, 0.045, 8.157], [8.206, 8.943, 8.484], [1.57, 9.752, 9.571], [0.126, 0.5, 6.242], [1.202, 4.577, 5.723], [2.591, 0.856, 8.029], [3.314, 5.079, 13.772], [9.595, 8.329, 7.905], [6.825, 8.054, 6.166], [5.131, 6.396, 12.294], [2.78, 1.459, 6.528], [3.985, 1.304, 10.455], [8.992, 4.563, 5.921], [7.986, 4.081, 11.56], [10.44, 6.802, 5.931], [2.222, 2.848, 12.852], [10.389, 5.257, 6.404], [0.761, 7.468, 12.416], [3.793, 6.082, 8.54], [9.648, 7.761, 12.035], [9.027, 3.841, 10.314], [7.559, 9.995, 11.214], [3.939, 5.173, 5.428], [8.042, 10.459, 7.918], [7.034, 8.044, 7.795], [0.086, 0.824, 7.855], [4.993, 6.322, 7.497], [9.786, 8.22, 6.29], [7.77, 4.099, 6.911], [8.187, 8.935, 10.09], [9.235, 4.966, 9.13], [4.84, 0.118, 9.78], [6.305, 4.276, 6.253], [5.329, 0.082, 6.534], [8.949, 2.732, 14.01], [7.97, 1.132, 6.806], [10.423, 5.112, 8.038], [1.818, 7.791, 11.202], [5.168, 7.438, 18.73], [10.563, 4.063, 18.543], [6.38, 7.524, 22.31], [10.454, 7.334, 18.569], [5.198, 3.99, 18.693], [1.291, 8.109, 13.791], [5.281, 0.496, 18.744], [5.371, 9.173, 16.647], [9.143, 2.273, 20.548], [2.423, 9.27, 21.936], [5.009, 0.521, 20.837], [7.775, 0.6, 18.18], [10.256, 4.023, 20.837], [6.614, 5.622, 18.23], [6.421, 5.768, 20.354], [6.115, 0.463, 14.412], [7.711, 3.969, 18.368], [2.121, 5.113, 16.349], [8.822, 7.519, 22.362], [3.57, 0.521, 22.361], [3.894, 5.771, 20.549], [5.081, 5.686, 16.655], [1.129, 7.523, 22.308], [6.644, 4.575, 14.496], [6.38, 4.02, 22.312], [1.172, 9.269, 20.351], [3.57, 4.02, 22.364], [2.422, 5.77, 21.936], [8.821, 0.52, 22.361], [7.675, 9.27, 21.938], [6.998, 7.315, 14.428], [2.423, 2.269, 21.937], [2.837, 1.988, 17.329], [1.171, 5.771, 20.35], [10.682, 0.716, 18.492], [8.356, 5.719, 14.689], [7.636, 7.537, 18.478], [3.893, 2.272, 20.548], [9.145, 9.27, 20.547], [9.142, 5.772, 20.546], [9.097, 7.486, 17.121], [6.973, 6.827, 10.642], [10.146, 6.632, 15.522], [5.586, 2.409, 16.674], [8.821, 4.022, 22.364], [6.421, 2.263, 20.354], [4.2, 7.551, 16.978], [1.17, 2.262, 20.352], [3.834, 3.763, 17.114], [8.235, 9.177, 16.455], [7.673, 2.269, 21.938], [6.622, 9.428, 18.232], [6.0, 2.434, 14.694], [1.365, 5.677, 18.211], [1.21, 2.388, 18.368], [1.838, 6.358, 14.674], [5.008, 4.022, 20.841], [6.731, 2.281, 18.343], [3.57, 7.52, 22.362], [6.421, 9.269, 20.354], [2.613, 4.188, 18.668], [10.259, 0.522, 20.835], [7.673, 5.771, 21.939], [3.893, 9.271, 20.547], [1.13, 4.023, 22.306], [5.008, 7.523, 20.838], [6.381, 0.522, 22.31], [1.129, 0.521, 22.308], [2.408, 7.488, 17.747], [7.312, 9.388, 14.544], [9.137, 9.888, 13.963], [10.259, 7.522, 20.835], [3.885, 3.016, 15.107], [5.267, 2.571, 11.168], [5.305, 8.284, 11.948], [9.289, 10.821, 17.256], [0.906, 5.886, 12.835], [5.199, 6.056, 14.312], [3.658, 7.28, 15.009], [2.189, 1.278, 11.634], [7.952, 5.881, 16.616], [4.338, 0.735, 17.125], [9.642, 4.154, 14.266], [0.656, 4.024, 12.915], [8.808, 0.422, 11.615], [1.348, 8.879, 18.559]]}, "run_times": ["melt and quench of 2 cells with the learned potential PET-MAD, 64 runs (158 atoms): 2,094 to 6,253 s each on 4 vCPUs (AMD EPYC, Intel Xeon).", "r²SCAN relaxation, 127 runs (158 atoms): 86 to 1,004 s each on 16 vCPUs (AMD EPYC, Intel Xeon).", "HSE06 single point, 4 runs (158 atoms): 359 to 595 s each on 16 vCPUs (AMD EPYC, Intel Xeon)."]}